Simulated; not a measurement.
{"formula": "Na2GaF5", "space_group": "Cmcm", "property": "Bader charges", "method": {"name": "r²SCAN, with Bader's analysis of the density", "program": "our DFT code", "known_error": "In our tests on over 100 crystals, our DFT code's and VASP's mean charges of an element differed by 0.01 e in the median, and by about 0.3 e at most, in perchlorates, where our DFT code's match a calculation with all the electrons."}, "notes": ["A Bader charge is not an oxidation state: in a salt it's usually smaller, and in an alloy it also counts how the atoms share the space.", "Our own script averages the atoms' charges, and gives any maximum of the density on a bond between two like atoms of a non-metal or metalloid to those atoms.", "The remaining notes are on the crystal's structure and ground state.", "The gap of a halide in r²SCAN is typically 25 to 35% too narrow, by our tests."], "values": {"mean_charges_e": {"Na": 0.91, "Ga": 2.2, "F": -0.8}, "mean_basin_volumes_Å3": {"Na": 8.7, "Ga": 6.5, "F": 16.5}}, "structure": {"cell": {"a": 3.901, "b": 11.242, "c": 10.443}, "sites": [["Na", "8f", 0, 0.1394, 0.0664], ["Ga", "4c", 0, 0.8364, 0.25], ["F", "4c", 0, 0.3167, 0.25], ["F", "8f", 0, 0.0485, 0.6242], ["F", "8f", 0, 0.2787, 0.617]], "relaxed_in": "r²SCAN", "starting_structure": "a calculated one from the Alexandria database"}, "ground_state": {"method": "r²SCAN", "program": "our DFT code", "energy_above_hull_meV_per_atom": 32, "magnetic_order": "none"}, "notes_on_the_results": {"notes": ["The basins leave out 7% of the cell, where the density is under 0.001 electrons per bohr³."]}, "run_times": {"this_property": ["Our DFT code, r²SCAN single point with Bader charges (16 atoms, 180 k-points): 29 s on 4 vCPUs (Intel Xeon)."]}}